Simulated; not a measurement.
{"fragment": "Al(hfac)(CH3)", "formula": "AlC6H4O2F6", "abbreviations": {"hfac": "hexafluoroacetylacetonate, C5HO2F6"}, "face": "θ-CuAl₂(101)", "about": "Part of a network of reactions for the thermal atomic layer deposition of CuAl2 on itself. The slab was cut from the crystal at rev-vdW-DF2's lattice (a = 6.044, c = 4.870 Å), and is 6.3 Å thick, with its lowest 42% of atoms held and Al and Cu outermost. In rev-vdW-DF2 its surface energy is 20% above that of the lowest face that was tried, (001), at chemical potentials midway between those of the film's equilibria with its two neighbouring solids. In rev-vdW-DF2's tests of this slab with Cl, CO and an adatom, a finer k-mesh than the energies' moved an energy of adsorption by up to 0.03 eV (2.5%), a wider cell (where the site was the same) by 0.01 eV (1.1%), and more held layers by 0.11 eV (10.4%), where the percentages are of those energies' mean size. By rev-vdW-DF2's static energies this ending would take up more Al even at the film's Al-poor limit, so a lone fragment here binds to a face that would probably be partly covered. The film is taken to be this form of the crystal, though it may grow in another, or be amorphous.", "method": "Plane-wave PAW DFT. rev-vdW-DF2 made the structures and vibrations, from starts that learned potentials proposed, and r²SCAN+rVV10, optB88-vdW and RPBE are single points on those structures. optB88-vdW is close kin to rev-vdW-DF2, so their agreement shows little, and RPBE has no dispersion, so it binds large fragments too weakly. A star marks what is adsorbed. Each fragment is alone in its cell on a clean face, where a film that grows is crowded and rough. Energies are electronic, with no zero-point energy unless they say so. The slab is Al64Cu32, with its lowest 40 atoms held, in a cell of 1.88 nm² by 25 Å, with a dipole correction. Its k-mesh is 2×2 shifted for structures and 2×2 shifted for energies, which are extrapolated from a Gaussian smearing of 0.2 eV. Each energy had a search for lower electronic states. rev-vdW-DF2's also tested for a magnet, and the other methods have spin only where it found one. Free molecules and solids were relaxed in rev-vdW-DF2 too, in cells and meshes of their own, and each method has one cutoff for them and the slab. Atoms count as bonded within 1.22 times the sum of their covalent radii plus 0.1 Å, and hollows of different stacking aren't told apart. Wavenumbers are with the slab held still, so by the reduced mass the stretch of a bond to one of its atoms is too low, by up to about half where that atom is much the lighter.", "search": "The learned potential PET-MAD relaxed 112 starts, which were made by docking it at random sites. It then tried 96 changes to the lowest. Another learned potential relaxed 144 more starts. DFT relaxed 4 of the proposed structures.", "known_errors": ["Against 9 binding energies of H, O and small molecules on Ru, Rh and Ir, derived from measurements, the mean absolute error was 0.33 eV (29% of the mean size) in rev-vdW-DF2, 0.49 (43%) in r²SCAN+rVV10, 0.33 (29%) in optB88-vdW and 0.29 (25%) in RPBE. In rev-vdW-DF2, all of them were too strong. RPBE's error is mostly that of NH₃ and two alkanes, which it binds too weakly or not at all. In rev-vdW-DF2, 7 differences between them of over 0.2 eV (0.61 on average) were 25% off, and 100% had the right sign. So rev-vdW-DF2 missed our pass mark (0.2 eV and 25%, with differences under 50% off and 85% right in sign). Trends between faces are barely tested. No measured case had a halogen, a precursor or a large ligand, or was on Mo or a compound.", "In all 26 whole reactions that were checked against tabulated enthalpies (of metal halides, carbonyls and RuO₄), all four methods put the way from the gaseous precursor to the film too far uphill, by a mean 1.6 to 1.9 eV a molecule (47% to 57% of the mean size). Their spread doesn't show this error, and how it's shared among the steps is unknown.", "A random 75 early fragments were searched again, about three times as hard and from another seed. In rev-vdW-DF2 that found a state over 0.1 eV lower (3% of a mean formation energy) in 6 of them, by at most 0.8 eV. The larger ones among them had had about 50 to 65 starts on PET-MAD, where later ones have 112."], "first_starts_that_became_something_else_on_PET-MAD": {"Al(CF2C(O)CHC(CF3)O)(CH3)* + F*": 17, "Al(CF2C(O)CHC(CF3)O)(CH3)F*": 5, "Al(hfac)* + CH3*": 3, "Al(CF3C(O)CHC(CF)O)(CH3)F* + F*": 3, "others": 9}, "formation_energy_eV": {"reaction": "Al(solid) + 6 CH4(g) + 2 H2O(g) + 6 HF(g) → Al(hfac)(CH3)* + 15 H2(g)", "rev-vdW-DF2": 6.79, "r²SCAN+rVV10": 7.33, "optB88-vdW": 6.13, "RPBE": 10.22, "range": "4.09 eV, 54% of their mean size (1.20 eV without RPBE)", "signs": "agree"}, "in_rev-vdW-DF2": {"bonded": "Al to 2 Al and 1 Cu; O to 1 Al (×2); C to 1 Al", "bonds_to_the_slab_Å": {"Al1–Cu(s)": [2.41], "Al1–Al(s)": [2.97, 2.98], "O6–Al(s)": [1.96], "C7–Al(s)": [2.15], "O11–Al(s)": [1.96]}, "own_bonds_Å": {"Al1–C2": 1.95, "Al1–O6": 1.87, "O6–C7": 1.45, "C7–C8": 1.48, "C8–C10": 1.34, "Al1–O11": 1.89, "C10–O11": 1.38, "C10–C12": 1.51, "C12–F13": 1.36, "C12–F14": 1.36, "C12–F15": 1.35, "C7–C16": 1.53, "C16–F17": 1.36, "C16–F18": 1.36, "C16–F19": 1.36}, "bader_charge_e": -1.14, "bader_charges_e": {"Al1": 2.22, "C2": -0.73, "O6": -1.42, "C7": -0.01, "C8": -0.02, "C10": 0.48, "O11": -1.44, "C12": 1.74, "F13": -0.64, "F14": -0.61, "F15": -0.63, "C16": 1.71, "F17": -0.65, "F18": -0.62, "F19": -0.64}, "work_function_eV": {"clean": 4.58, "with_it": 4.75}, "d_band_centre_of_the_bonded_atoms_when_clean_eV": -3.3, "largest_move_of_a_slab_atom_Å": 0.46, "poses_and_their_eV_above_it_on_the_structures_mesh": [["Al to 2 Al and 1 Cu; O to 1 Al (×2); C to 1 Al", 0.0], ["Al to 2 Al and 1 Cu; O to 1 Al (×2); C to 1 Al", 0.12], ["Al to 3 Al; O to 1 Al (×2); C to 1 Cu", 0.12]], "structure_Å": "Al1 0.00 0.00 1.91; C2 0.61 -0.68 3.63; H3 0.52 -1.77 3.69; H4 1.66 -0.41 3.82; H5 0.00 -0.25 4.45; O6 -1.76 -0.43 1.45; C7 -2.91 0.37 1.83; C8 -2.59 1.64 2.51; H9 -3.43 2.10 3.04; C10 -1.42 2.31 2.56; O11 -0.25 1.87 1.97; C12 -1.24 3.54 3.41; F13 -0.65 4.55 2.72; F14 -0.42 3.27 4.47; F15 -2.41 4.00 3.90; C16 -3.78 -0.45 2.78; F17 -4.12 -1.66 2.27; F18 -3.16 -0.69 3.97; F19 -4.94 0.21 3.05; Al(s) -1.54 -1.27 -0.30; Cu(s) 0.82 -0.04 -0.35; Al(s) 0.42 2.39 0.21; Al(s) -3.89 0.91 -0.01"}, "run_times": ["a search for a fragment's poses with the learned potential PET-MAD (115 atoms): 1,242 s on 16 vCPUs (AMD EPYC).", "relaxations with a learned potential, and not DFT (115 atoms): 24 s on one shared H100.", "rev-vdW-DF2 relaxation of a slab, 5 runs (96 to 115 atoms): 142 to 442 s each on 16 vCPUs (AMD EPYC, Intel Xeon).", "rev-vdW-DF2 single point on a slab, with a search for lower electronic states, 3 runs (96 to 115 atoms): 40 to 200 s each on 16 vCPUs (AMD EPYC, Intel Xeon).", "r²SCAN+rVV10 single point on a slab, with a search for lower electronic states, 2 runs (96 to 115 atoms): 136 to 373 s each on 16 vCPUs (Intel Xeon).", "optB88-vdW single point on a slab, with a search for lower electronic states, 2 runs (96 to 115 atoms): 31 to 54 s each on 16 vCPUs (AMD EPYC).", "RPBE single point on a slab, with a search for lower electronic states, 2 runs (96 to 115 atoms): 27 to 36 s each on 16 vCPUs (AMD EPYC, Intel Xeon).", "rev-vdW-DF2 force constants of an adsorbate by finite differences in the DFT code, 4 runs (115 atoms): 995 to 1,686 s each on 16 vCPUs (AMD EPYC, Intel Xeon)."]}